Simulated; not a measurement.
{"formula": "BaCaAl2", "space_group": "Cmcm", "property": "electric field gradients and quadrupole couplings", "method": {"name": "r²SCAN", "program": "dft", "known_error": "In our tests on 74 crystals, 83 quadrupole couplings of various elements lay typically 10% from the measured ones, and within 25% four times in five, though small ones can be far off."}, "notes": ["The gradients are for atoms at rest. Vzz is the tensor's principal value of largest size. A coupling is the size of eQVzz/h, for the isotope's tabulated quadrupole moment Q (Stone, IAEA, INDC(NDS)-0833, 2021)."], "caution": "Some of these results are doubtful; see the notes after them.", "values": {"sites": {"Ba": {"Vzz_1e21_V_per_m2": -2.74, "asymmetry": 0.43, "isotope": "137Ba", "quadrupole_coupling_size_MHz": 15.6, "highest_NQR_line_MHz": 8.04}, "Ca": {"Vzz_1e21_V_per_m2": 0.85, "asymmetry": 0.31, "isotope": "43Ca", "quadrupole_coupling_size_MHz": 0.838, "highest_NQR_line_MHz": 0.178}, "Al": {"Vzz_1e21_V_per_m2": 1.55, "asymmetry": 0.07, "Vzz_axis": "along b", "isotope": "27Al", "quadrupole_coupling_size_MHz": 5.48, "highest_NQR_line_MHz": 1.64}}}, "structure": {"cell": {"a": 4.507, "b": 17.147, "c": 7.75}, "sites": [["Ba", "4c", 0, 0.101, 0.25], ["Ca", "4c", 0, 0.3655, 0.25], ["Al", "8f", 0, 0.2515, 0.5832]], "relaxed_in": "r²SCAN", "starting_structure": "a calculated one from the Alexandria database"}, "ground_state": {"method": "r²SCAN", "program": "dft", "energy_above_hull_meV_per_atom": 37, "magnetic_order": "none"}, "notes_on_the_results": {"notes": ["Among the atoms of Al, Vzz lies along 2 different directions.", "By Löwdin's projections, Al's p orbital along the axis of Vzz holds 0.91 electrons, and the two across it 0.81 each on average. These counts move charge from anions to cations, so they compare only between sites with like neighbours, and to about 0.03 electron. In our tests an imbalance of under 0.2 electron followed the gradient poorly.", "At Ba and Ca, a coarser mesh of k-points may change the gradient by up to a quarter, or by 0.04 × 10²¹ V/m² where it is small."]}, "run_times": {"this_property": ["r²SCAN single point with electric field gradients, 2 runs (8 atoms): 9 s (756 k-points) and 15 s (1,296 k-points) on 16 vCPUs (AMD EPYC).", "r²SCAN single point (8 atoms, 360 k-points): 24 s on 4 vCPUs (AMD EPYC).", "Together these used 8.0 vCPU-minutes."]}}